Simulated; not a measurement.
{"formula": "CoAsS", "space_group": "Pmn2_1", "property": "dielectric response", "method": {"name": "r²SCAN perturbation theory, at 0 K", "program": "dft", "known_error": "In our tests against measurements, in r²SCAN, electronic permittivities were typically 5% off (81 crystals)."}, "caution": "Some of these results are doubtful; see the notes after them.", "structure": {"cell": {"a": 3.467, "b": 4.585, "c": 5.546}, "sites": [["Co", "2a", 0, 0.2388, 0], ["As", "2a", 0, 0.4585, 0.3758], ["S", "2a", 0, 0.0512, 0.6258]], "relaxed_in": "r²SCAN", "starting_structure": "a measured one from the Crystallography Open Database"}, "values": {"static_permittivity": null, "electronic_permittivity": null, "ionic_permittivity": null, "refractive_index": null, "principal_refractive_indices": null, "birefringence": null, "reflectance_below_the_gap": null, "electronic_polarisability_Å3_per_formula_unit": null, "static_permittivity_tensor": null, "electronic_permittivity_tensor": null, "born_charges_e": null, "infrared_active_frequencies_cm-1": null, "permittivity_that_each_adds": null, "other_optical_frequencies_cm-1": null, "highest_polar_longitudinal_frequency_cm-1": null}, "ground_state": {"method": "r²SCAN", "program": "dft", "energy_above_hull_meV_per_atom": 0, "magnetic_order": "none"}, "notes_on_the_results": {"notes": ["The k-mesh may be coarse for the vibrations. It wasn't refined further, since a small error in their forces would change the static permittivity by under 4%.", "The numbers that follow are only as calculated, and are too unsure to count as results. In r²SCAN the gap is only 0.09 eV, which is too small for us to rely on the response to a field.", "Electronic permittivity ε∞, with the ions held: 17.93 along a, 19.00 along b and 18.38 along c, with a mean of 18.44. Well below the gap and above the vibrations, the mean gives a refractive index of 4.294, and the birefringence is 0.125. The least direct gap is only 1.07 eV in r²SCAN, whose gaps are usually too narrow, so the electronic permittivity and the figures that follow from it may be too large. In our tests r²SCAN's ε∞ was 7% above measurement in GaAs, but 29% in Cu₂O, whose band edge has d states.", "Born charges in e, as means over directions: Co −2.98 (principal values −3.65, −2.91 and −2.37), As +2.83 (principal values +2.46, +2.52 and +3.53), S +0.14 (principal values −0.18, −0.08 and +0.69). For a shift and a field along c they are −3.46, +3.02 and +0.45.", "Static permittivity, with the ions free and the cell held: 20.4 along a, 22.8 along b and 23.2 along c, with a mean of 22.1. Of the 3.71 that the ions add to the mean permittivity, 0.79 comes from the vibration at 316 cm⁻¹ (kinetic energy 52% As and 44% Co), 0.75 from that at 270 cm⁻¹ (48% Co, 38% As and 14% S) and 0.54 from that at 243 cm⁻¹ (47% As and 45% S). The lowest vibration that adds 0.1 or more is at 181 cm⁻¹ (72% As and 19% Co), and adds 0.37. The polar vibrations' mean frequency, weighted by what each adds and taken over inverse squares, is 264 cm⁻¹.", "Optical vibrations at Γ, without the longitudinal shift, in cm⁻¹: 162, 181*, 236*, 243*, 253, 270*, 279*, 287*, 308, 316*, 340*, 351*, 375*, 381*, 390*. Those marked * are infrared-active. The lowest optical vibration's kinetic energy is 60% As and 37% Co, and the highest one's 95% S. With the field that a long polar wave brings, the highest frequency in any direction is 391 cm⁻¹.", "The remaining notes are on the crystal's structure and ground state.", "The crystal's relaxation began in space group P2_1 with 6 atoms in the primitive cell, and ended within 0.03 Å of the higher symmetry of space group Pmn2_1.", "In r²SCAN, a gap as narrow as this crystal's is often half the real one, or less."]}, "run_times": {"this_property": ["r²SCAN DFPT Γ-point phonons, permittivity and Born charges with their ground state (6 atoms, 240 k-points, further k-points of its own for the field's response): 31 s on 16 vCPUs (AMD EPYC)."]}}